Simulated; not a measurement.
{"step": "CH3CHCH* → CH2CHCH* + H*", "face": "CoSi₂(110)", "about": "Part of a network of reactions for the thermal atomic layer deposition of CoSi2 on itself. The slab was cut from the crystal at rev-vdW-DF2's lattice (a = 5.349 Å), and is 7.6 Å thick, with its lowest 60% of atoms held and Co and Si outermost. In rev-vdW-DF2 its surface energy is 16% above that of the lowest face that was tried, (111), at chemical potentials midway between those of the film's equilibria with its two neighbouring solids. In rev-vdW-DF2's tests of this slab with Cl, CO and an adatom, a finer k-mesh than the energies' moved an energy of adsorption by up to 0.03 eV (1.8%), a wider cell (where the site was the same) by 0.02 eV (1.3%), and more held layers by 0.03 eV (1.8%), where the percentages are of those energies' mean size.", "method": "Plane-wave PAW DFT in our DFT code. rev-vdW-DF2 made the structures and vibrations, from starts that learned potentials proposed, and r²SCAN+rVV10, optB88-vdW and RPBE are single points on those structures. optB88-vdW is close kin to rev-vdW-DF2, so their agreement shows little, and RPBE has no dispersion, so it binds large fragments too weakly. A star marks what is adsorbed. Each fragment is alone in its cell on a clean face, where a film that grows is crowded and rough. Energies are electronic, with no zero-point energy unless they say so. The slab is Co30Si60, with its lowest 54 atoms held, in a cell of 1.21 nm² by 25 Å, with a dipole correction. Its k-mesh is 2×2 shifted for structures and 3×3 shifted for energies, which are extrapolated from a Gaussian smearing of 0.2 eV. Each energy had a search for lower electronic states. rev-vdW-DF2's also tested for a magnet, and the other methods have spin only where it found one. Wavenumbers are with the slab held still, so by the reduced mass the stretch of a bond to one of its atoms is too low, by up to about half where that atom is much the lighter. Reactants and products are each at their lowest found, and apart, from runs that aren't among those timed here. Atoms count as bonded within 1.22 times the sum of their covalent radii plus 0.1 Å, and hollows of different stacking aren't told apart.", "search": "The learned potential PET-MAD began 18 scans and 40 guesses with the bonds half made, and refined the lowest, which it also tried at 24 other places. Another learned potential climbed from 32 copies of the lowest tops. DFT tried 2 of the lowest paths, and a lower one may exist. Moves between sites and conformers are taken to be faster than the step. One calculator jumped between all these structures, which is the likely cause of any warning on its trajectory's energy.", "known_errors": ["Against 15 barriers of small molecules on Ru, Rh, Ir and NiAl, derived from measurements (three are those of functionals that match molecular beams, one of them RPBE), the mean absolute error was 0.41 eV (46% of the mean size) in rev-vdW-DF2, 0.50 (55%) in r²SCAN+rVV10, 0.35 (39%) in optB88-vdW and 0.16 (18%) in RPBE. On average rev-vdW-DF2 put the 7 from the gas 0.56 eV (77%) too low, the 5 splittings on the surface 0.29 eV (31%) too low and the 3 recombinations 0.28 eV (22%) too high. In rev-vdW-DF2, 29 differences between them of over 0.2 eV (0.87 on average) were 58% off, and 86% had the right sign. So rev-vdW-DF2 missed our pass mark (0.2 eV and 25%, with differences under 50% off and 85% right in sign). RPBE met it. Trends between faces are barely tested. No measured case had a halogen, a precursor or a large ligand, or was on Mo or a silicide.", "A random 162 steps were searched again on PET-MAD alone, about three times as hard and from another seed. In rev-vdW-DF2 its top was over 0.1 eV lower (about 14% of a typical barrier) in 24, and that much higher in 11. Only 10 of the lower ones were converged saddles that lead to the products, and those were at most 0.5 eV lower.", "As a test of the program alone, VASP made r²SCAN+rVV10 single points on the same structures for 1099 steps of smaller fragments without spin. Its barriers differed from our DFT code's by a mean 0.004 eV (0.6% of their mean size), and by at most 0.03."], "outcome": "The top is a saddle that was converged on DFT's forces, with a negative curvature along its mode. DFT relaxations from its two sides gave the structures before and after it. Those could stop at 0.05 eV/Å, so either may be a shelf and no true minimum.", "top_above_the_reactants_eV": {"rev-vdW-DF2": 0.91, "r²SCAN+rVV10": 0.87, "optB88-vdW": 1.0, "RPBE": 1.1, "range": "0.23 eV, 24% of their mean size (0.13 eV without RPBE)"}, "reaction_energy_eV": {"rev-vdW-DF2": 0.06, "r²SCAN+rVV10": -0.14, "optB88-vdW": 0.11, "RPBE": 0.26, "range": "0.40 eV, 281% of their mean size (0.25 eV without RPBE)", "signs": "differ"}, "rates": {"about": "By transition-state theory, at kT/h over the highest in free energy of the top and the two sides, with no tunnelling, diffusion or count of equivalent paths. Where two fragments meet, a constant is per site, and is to be multiplied by both coverages. The adsorbate's atoms vibrate harmonically on a rigid slab, with imaginary modes and those under 50 cm⁻¹ raised to that, which understates the entropy of what is loosely bound.", "°C": [200, 300, 400], "forward": {"rev-vdW-DF2_zero_point_change_to_the_top_eV": -0.15, "rev-vdW-DF2_prefactor_over_the_top_at_300_°C_per_s": "1.9e+12", "log10_rate_constant_per_s": {"rev-vdW-DF2": [4.2, 5.6, 6.6], "r²SCAN+rVV10": [4.6, 6.0, 6.9], "optB88-vdW": [3.2, 4.8, 5.9], "RPBE": [2.1, 3.9, 5.2], "range": [2.5, 2.1, 1.7], "range_without_RPBE": [1.4, 1.2, 1.0]}}, "backward": {"rev-vdW-DF2_zero_point_change_to_the_top_eV": -0.04, "rev-vdW-DF2_prefactor_over_the_top_at_300_°C_per_s": "1.4e+13", "log10_rate_constant_per_s": {"rev-vdW-DF2": [4.4, 6.0, 7.1], "r²SCAN+rVV10": [2.7, 4.6, 5.9], "optB88-vdW": [4.0, 5.6, 6.8], "RPBE": [4.5, 6.1, 7.2], "range": [1.8, 1.5, 1.3], "range_without_RPBE": [1.7, 1.4, 1.2]}}}, "in_rev-vdW-DF2": {"apart": {"CH3CHCH*": "C to 1 Co and 1 Si; C to 1 Co", "CH2CHCH*": "C to 1 Co and 1 Si; C to 1 Co; C to 1 Si", "H*": "H to 1 Co and 1 Si"}, "along_the_path": {"before": {"eV_against_the_top_on_the_structures_mesh": -0.23, "parting_C5–H8_Å": 1.17, "bonded": "C to 2 Si; C to 1 Co and 1 Si; C to 1 Co; H to 1 Co"}, "top": {"eV_against_the_top_on_the_structures_mesh": 0.0, "parting_C5–H8_Å": 1.6, "bonded": "C to 2 Si; C to 1 Co (×2); H to 1 Co"}, "after": {"eV_against_the_top_on_the_structures_mesh": -0.31, "parting_C5–H8_Å": 2.41, "bonded": "C to 2 Si; C to 1 Co (×2); H to 1 Co and 1 Si"}}, "at_the_top": {"bonds_to_the_slab_Å": {"C1–Si(s)": [1.9, 1.94], "C3–Co(s)": [2.15], "C5–Co(s)": [2.11], "H8–Co(s)": [1.53]}, "own_bonds_Å": {"C1–H2": 1.1, "C1–C3": 1.51, "C3–H4": 1.1, "C3–C5": 1.44, "C5–H6": 1.09, "C5–H7": 1.09}, "bader_charge_e": -1.35, "bader_charges_e": {"C1": -1.24, "H2": 0.05, "C3": -0.13, "H4": 0.03, "C5": -0.1, "H6": 0.05, "H7": 0.05, "H8": -0.07}, "work_function_eV": {"clean": 5.09, "with_it": 4.55}, "d_band_centre_of_the_bonded_atoms_when_clean_eV": -1.17, "largest_move_of_a_slab_atom_Å": 0.27, "wavenumbers_cm-1": "808i 145 214 272 318 345 481 538 601 762 860 876 941 1063 1087 1126 1181 1303 1428 1870 2906 2990 2997 3077", "structure_Å": "C1 0.00 0.00 1.34; H2 -0.26 0.64 2.20; C3 1.06 -1.03 1.62; H4 0.71 -2.08 1.65; C5 2.28 -0.75 2.31; H6 2.41 0.25 2.74; H7 2.68 -1.55 2.95; H8 3.65 -0.78 1.48; Si(s) -1.46 -0.36 0.12; Si(s) 0.97 0.70 -0.14; Co(s) 2.72 -0.86 0.26"}}, "run_times": ["a search for a fragment's poses with the learned potential PET-MAD (98 atoms): 831 s on 16 vCPUs (AMD EPYC).", "a search for a step's saddles with the learned potential PET-MAD (98 atoms): 1,237 s on 16 vCPUs (Intel Xeon).", "rev-vdW-DF2 search for a saddle and its ends in our DFT code, with the learned potential PET-MAD choosing the steps (98 atoms): 719 s on 16 vCPUs (AMD EPYC).", "rev-vdW-DF2 relaxation of a slab in our DFT code (90 atoms): 25 s on 16 vCPUs (AMD EPYC).", "rev-vdW-DF2 single point on a slab in our DFT code, with a search for lower electronic states, 3 runs (90 to 98 atoms): 59 to 759 s each on 16 vCPUs (AMD EPYC, Intel Xeon).", "r²SCAN+rVV10 single point on a slab in our DFT code, with a search for lower electronic states, 2 runs (90 to 98 atoms): 132 to 379 s each on 16 vCPUs (AMD EPYC).", "optB88-vdW single point on a slab in our DFT code, with a search for lower electronic states, 2 runs (90 to 98 atoms): 123 to 154 s each on 16 vCPUs (Intel Xeon).", "RPBE single point on a slab in our DFT code, with a search for lower electronic states, 2 runs (90 to 98 atoms): 38 to 40 s each on 16 vCPUs (AMD EPYC).", "searches for saddles and their ends with a learned potential, and not DFT (98 atoms): 23 s on one shared H100.", "rev-vdW-DF2 force constants of an adsorbate by finite differences in our DFT code, 2 runs (98 atoms): 533 to 754 s each on 16 vCPUs (AMD EPYC, Intel Xeon)."]}